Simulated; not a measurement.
{"formula": "HfIr6Al5", "space_group": "Immm", "property": "orbital make-up of the electronic states", "method": {"name": "r²SCAN, with Löwdin's projections of the states", "program": "our DFT code", "known_error": "In our tests on 61 crystals, our DFT code and VASP agreed within 0.05 eV on a centre and 1 point on a share nine times in ten, but another choice of orbitals often changes a share by 10 to 60% of itself, and typically moves a centre by 0.1 eV, or by 0.3 for an early metal's d and 0.7 for a metal's p."}, "notes": ["Our DFT code projects the states on free atoms' orbitals, made orthogonal by Löwdin's method, and our own script averages over energy, so counts and shares are approximate.", "A shell's centre is the mean energy of the middle 80% of its filled states, over all its element's atoms, and its marks are the means around their 10% and 90% points. Its count includes its share of the bonds, so a formally empty shell has one too.", "Energies are from the Fermi level, and states are counted down to −12 eV, or −17 for Hf 5d and Al 3p. A shell may have gaps between its marks, so its centre is a mean and needn't be a level. Weight in a distant band can pull a mark far out, and the centre too.", "Densities of states are of both spins, and are converged to about 5%, except beside narrow peaks and in dips. Those at the Fermi level are averaged over about 0.1 eV, so beside a steep edge they take in its tail.", "The rest of the states lies in shells that aren't named, such as most elements' outer s, or in no orbital, as between the atoms. Most metals' empty p shells aren't projected on, so their neighbours' counts and shares take in part of that weight.", "These states are calculated without spin–orbit coupling, which would split Hf 5d and Ir 5d."], "values": {"filled_shells": {"Hf 5d": {"electrons_per_atom": 3.0, "centre_eV": -4.32, "lower_mark_eV": -7.1, "upper_mark_eV": -1.5}, "Ir 5d": {"electrons_per_atom": 8.1, "centre_eV": -3.67, "lower_mark_eV": -6.2, "upper_mark_eV": -1.7}, "Al 3p": {"electrons_per_atom": 2.2, "centre_eV": -5.09, "lower_mark_eV": -8.8, "upper_mark_eV": -1.8}}, "states_at_the_fermi_level_per_eV_per_atom": 0.24, "mean_states_per_eV_per_atom_in_ranges_from_the_fermi_level": {"−1.5 to 0 eV": 0.27, "−0.3 to 0 eV": 0.26, "0 to 0.3 eV": 0.22, "0 to 1.5 eV": 0.38}, "shares_at_the_fermi_level_percent": {"Ir 5d": 60, "Al 3p": 16, "Hf 5d": 7, "the rest": 17}, "states_at_the_fermi_level_per_eV_per_atom_of_its_element": {"Hf 5d": 0.21, "Ir 5d": 0.29, "Al 3p": 0.095}}, "structure": {"cell": {"a": 4.191, "b": 6.456, "c": 12.579}, "sites": [["Hf", "2a", 0, 0, 0], ["Ir", "4h", 0, 0.2349, 0.5], ["Ir", "8l", 0, 0.2571, 0.1694], ["Al", "2d", 0.5, 0, 0.5], ["Al", "4i", 0, 0, 0.331], ["Al", "4j", 0.5, 0, 0.1668]], "relaxed_in": "r²SCAN", "starting_structure": "a calculated one from the Alexandria database"}, "ground_state": {"method": "r²SCAN", "program": "our DFT code", "energy_above_hull_meV_per_atom": 40, "magnetic_order": "none"}, "notes_on_the_results": {"notes": ["Within 1.5 eV of the Fermi level the density of states, per eV and atom and averaged over about 0.1 eV, is highest (0.73) at +1.10 eV. Within 1.5 eV of the Fermi level it is lowest (0.19) at −0.70 eV."]}, "run_times": {"this_property": ["Our DFT code, r²SCAN single point with density of states (12 atoms, 9×9×9 k-mesh, 17×17×17 k-mesh for the density of states): 99 s on 16 vCPUs (Intel Xeon)."]}}